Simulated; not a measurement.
{"title": "SiH₂Cl* → SiH* + HCl(g), at the two atoms of one dimer (Ge–SiH₂Cl and Ge–H) on otherwise H-covered Ge(001)-2×1", "sort": "elimination from an adsorbed fragment", "process": "epitaxy on Ge from the vapour, or its doping, pretreatment or contamination", "equation": "SiH₂Cl* → SiH* + HCl(g)", "surface": "H-covered Ge(001)-2×1: rows of dimers, eight to a cell. Each dangling bond bears H, except at the reacting site. The site is the two atoms of one dimer (Ge and Ge), of which the first bears SiH₂Cl and the second H. In the equation, * marks a group on the surface.", "series": [{"series": "elimination from an adsorbed fragment, as the reaction changes (crystal: Ge; face: (001)-2×1; cover of the other sites: H; site: the two atoms of one dimer)", "what_changes": "the reaction", "here": "SiH₂Cl* → SiH* + HCl(g), at the two atoms of one dimer (Ge–SiH₂Cl and Ge–H)"}, {"series": "elimination from an adsorbed fragment, as the crystal changes (reaction: SiH₂Cl* → SiH* + HCl(g); face: (001)-2×1; cover of the other sites: H; site: the two atoms of one dimer)", "what_changes": "the crystal", "here": "Ge, at the two atoms of one dimer (Ge–SiH₂Cl and Ge–H)"}, {"series": "elimination from an adsorbed fragment, as the face changes (reaction: SiH₂Cl* → SiH* + HCl(g); crystal: Ge; cover of the other sites: H)", "what_changes": "the face", "here": "(001)-2×1, at the two atoms of one dimer (Ge–SiH₂Cl and Ge–H)"}], "method": {"slab": "The slab has 7 atomic layers, and was built at the bulk's r²SCAN+rVV10 lattice constants. Its lowest two layers are held, as is the underside's ending of H. The top's reconstruction and cover were chosen, and weren't tested against others. For this record DFT relaxed all but the 64 held atoms of the slab's 163 (Ge₁₁₂SiH₄₉Cl), in a periodic cell of 16.00 by 16.00 Å at 90° (2.56 nm²) that is 25 Å high.", "dft": "Plane-wave PAW DFT in our DFT code, with a cutoff of 510 eV (around which the plane waves fade out), the single k-point (0.25, 0.25), Gaussian smearing of 0.02 eV and a dipole correction. Each gas is one molecule in a box, at the same cutoff. Structures were converged on r²SCAN+rVV10's own forces, to 0.03 eV/Å unless a doubt says otherwise, by our optimiser, in which a learned potential only chooses the next point. Each energy is then a single point with a search for lower electronic states, magnetic ones included. The values in HSE06-D3(BJ), rev-vdW-DF2, RPBE and ωB97M-V are such single points on r²SCAN+rVV10's structures, and not those methods' own minima or saddles. RPBE has no dispersion term, so can put a state that dispersion binds, as it does a large adsorbed molecule, far too high. The values on a finer k-mesh are single points on the same structures. VASP 6.6.1 repeated r²SCAN+rVV10's single points, with its own PAW datasets and a cutoff of 600 eV.", "search": "Paths were searched with the potential PET-MAD (PET-MAD-S 1.6, learned from r²SCAN without spin), with D3(BJ) added. From 1 choice of reacting atoms it relaxed 104 poses with the bonds half made, tried to climb from 11 of them to saddles, and drove the bonds from 10 other starts, and found 21 paths, repeats included. 4 of the lowest paths were then tried in DFT. The record gives one that runs downhill from the gas if there is one, and otherwise the lowest, preferring those without side reactions. Each saddle has a negative curvature in DFT, and was followed down on both sides. A lower path, or another reaction altogether, may exist.", "clusters": "A value “on a cluster” is the slab's in ωB97M-V, plus the named method's less ωB97M-V's on H13ClGe5Si, which is cut from each structure around the reacting atoms, with H on its 10 cut bonds. A gas is its own cluster. Those runs are our DFT code's, all-electron and scalar-relativistic, with the functionals in x2c-TZVPPall with added diffuse functions, and with no counterpoise correction. CCSD(T) is on restricted Hartree–Fock orbitals, with a frozen core and frozen natural orbitals, in x2c-TZVPPall, and MP2 adds the step to x2c-QZVPPall with diffuse functions, without extrapolating. Whatever the cluster leaves out, such as most of a molecule's binding by dispersion, stays the hybrid's. As a test of the cut, the change from r²SCAN+rVV10 to ωB97M-V in the barrier differs by 0.01 eV between cluster and slab, or 0% of that value.", "zero_point_terms": "They are harmonic, from the vibrations of 5 atoms at and around the reacting bonds, with all the others held. Each is for r²SCAN+rVV10's own states, and needn't suit a method whose value is between others. ", "warnings": "The optimiser's points go through the program's interface for dynamics, which can warn of a trajectory's energy whenever the search jumps to an unrelated structure. A real change of electronic state at a given structure shows against its single point, and is then listed as a doubt."}, "known_errors": ["This sort of step hasn't been checked against measurements. Where 17 of our saddles' energies from the gas were set against experiments, mostly for small molecules on silicon and metals, r²SCAN+rVV10 was off by 0.38 eV on average (70% of their mean size), and too low in 16. On the same structures the error was 0.30 eV (55%) in rev-vdW-DF2, 0.28 eV (51%) in RPBE.", "In 94 random steps of this kind, a second search with two to four times the tries found a path more than 0.1 eV lower, or one with no barrier, in 6, where barriers averaged 1.0 eV. Six slower ones hadn't ended, and neither search can find a mechanism that wasn't among its routes.", "On our structures, mostly of non-metals, VASP's single points repeated 133 of r²SCAN+rVV10's barriers to 0.008 eV on average (1% of their mean size), and 159 reaction energies to 0.012 eV (1%). A finer k-mesh moved such values by under 0.01 eV on average (under 1%), and by 0.17 eV at most.", "Energies are electronic ones, extrapolated to no smearing, with no zero-point, thermal or entropy terms and no spin–orbit coupling. They hold for this slab and coverage, and the slab's size wasn't varied for this case."], "reacting_bonds": {"site_and_mechanism": "the group's Cl leaves with one of its own H atoms", "bonds_to_form": ["Cl161–H162"], "bonds_to_break": ["Si160–Cl161", "Si160–H162"]}, "outcome": "One saddle was found on the path.", "values": [{"quantity": "barrier", "definition": "The energy of the saddle less that of the path's start. In RPBE, another of the path's saddles or minima gives a larger value, which is the one given.", "eV": {"r²SCAN+rVV10": 2.88, "CCSD(T) on a cluster": 3.22, "HSE06-D3(BJ)": 2.94, "rev-vdW-DF2": 2.64, "RPBE": 2.74, "ωB97M-V": 3.24, "r²SCAN+rVV10 on a finer k-mesh": 2.88, "r²SCAN+rVV10 in VASP": 2.89}, "agreement": "The slab's 4 methods with dispersion span 0.60 eV, or 21% of r²SCAN+rVV10's value.", "zero_point_term_to_add_eV": {"r²SCAN+rVV10": -0.13}}, {"quantity": "reverse barrier", "definition": "The energy of the saddle less that of the path's end.", "eV": {"r²SCAN+rVV10": 0.34, "CCSD(T) on a cluster": 0.6, "HSE06-D3(BJ)": 0.51, "rev-vdW-DF2": 0.32, "RPBE": 0.15, "ωB97M-V": 0.63, "r²SCAN+rVV10 on a finer k-mesh": 0.34, "r²SCAN+rVV10 in VASP": 0.35}, "agreement": "The slab's 4 methods with dispersion span 0.31 eV, or 91% of r²SCAN+rVV10's value.", "zero_point_term_to_add_eV": {"r²SCAN+rVV10": -0.06}}, {"quantity": "reaction energy", "definition": "The energy of the products apart less that of the surface before the step. It's negative where the step releases energy. The surface after was relaxed from this path's end, and may not be in its lowest form.", "eV": {"r²SCAN+rVV10": 2.8, "CCSD(T) on a cluster": 2.78, "HSE06-D3(BJ)": 2.71, "rev-vdW-DF2": 2.54, "RPBE": 2.46, "ωB97M-V": 2.79, "r²SCAN+rVV10 on a finer k-mesh": 2.79, "r²SCAN+rVV10 in VASP": 2.79}, "agreement": "The slab's 4 methods with dispersion agree on the sign, and span 0.26 eV, or 9% of r²SCAN+rVV10's value. RPBE, without dispersion, has the same sign as r²SCAN+rVV10.", "zero_point_term_to_add_eV": {"r²SCAN+rVV10": -0.1}}, {"quantity": "reaction energy before anything leaves", "definition": "The energy of the path's end less that of the surface before the step.", "eV": {"r²SCAN+rVV10": 2.5, "CCSD(T) on a cluster": 2.56, "HSE06-D3(BJ)": 2.39, "rev-vdW-DF2": 2.3, "RPBE": 2.58, "ωB97M-V": 2.55, "r²SCAN+rVV10 on a finer k-mesh": 2.5, "r²SCAN+rVV10 in VASP": 2.5}, "agreement": "The slab's 4 methods with dispersion agree on the sign, and span 0.25 eV, or 10% of r²SCAN+rVV10's value. RPBE, without dispersion, has the same sign as r²SCAN+rVV10.", "zero_point_term_to_add_eV": {"r²SCAN+rVV10": -0.08}}, {"quantity": "desorption energy of what leaves", "definition": "The energy of the products apart less that of the path's end. It includes the surface's relaxation afterwards, and no barrier to it was searched for.", "eV": {"r²SCAN+rVV10": 0.29, "CCSD(T) on a cluster": 0.23, "HSE06-D3(BJ)": 0.33, "rev-vdW-DF2": 0.24, "RPBE": -0.13, "ωB97M-V": 0.23, "r²SCAN+rVV10 on a finer k-mesh": 0.29, "r²SCAN+rVV10 in VASP": 0.3}, "agreement": "The slab's 4 methods with dispersion agree on the sign, and span 0.10 eV, or 34% of r²SCAN+rVV10's value. RPBE, without dispersion, has the opposite sign to r²SCAN+rVV10.", "zero_point_term_to_add_eV": {"r²SCAN+rVV10": -0.03}}], "rate_constants": {"about": "log₁₀ of rates in s⁻¹ over one saddle at one site, by harmonic transition-state theory. Each takes its method's energies, and r²SCAN+rVV10's quantum vibrations of the atoms that the zero-point terms cover, with those under 50 cm⁻¹ raised to that. The spread is that of the methods with dispersion. It isn't the whole error, since tunnelling, other paths, anharmonic motion and the other atoms' entropy are left out. None is given where a barrier is too low for the theory, or from a molecule that the method binds by under 3kT. They haven't been checked against measurements, and aren't rates of growth or etching.", "tables": [{"of": "From the path's start over the saddle.", "rates": [{"celsius": 300, "log10_per_second": {"r²SCAN+rVV10": -10.9, "CCSD(T) on a cluster": -13.8, "HSE06-D3(BJ)": -11.4, "rev-vdW-DF2": -8.7, "RPBE": -9.5, "ωB97M-V": -14.1}, "spread_in_decades": 5.4}, {"celsius": 400, "log10_per_second": {"r²SCAN+rVV10": -7.2, "CCSD(T) on a cluster": -9.7, "HSE06-D3(BJ)": -7.7, "rev-vdW-DF2": -5.4, "RPBE": -6.1, "ωB97M-V": -9.9}, "spread_in_decades": 4.5}, {"celsius": 500, "log10_per_second": {"r²SCAN+rVV10": -4.5, "CCSD(T) on a cluster": -6.7, "HSE06-D3(BJ)": -4.9, "rev-vdW-DF2": -2.9, "RPBE": -3.5, "ωB97M-V": -6.9}, "spread_in_decades": 4.0}]}, {"of": "Backwards from the path's end over the saddle. The molecule can desorb instead, so this doesn't rank gases by how readily they react.", "rates": [{"celsius": 300, "log10_per_second": {"r²SCAN+rVV10": 10.2, "CCSD(T) on a cluster": 7.9, "HSE06-D3(BJ)": 8.7, "rev-vdW-DF2": 10.4, "RPBE": null, "ωB97M-V": 7.6}, "spread_in_decades": 2.8}, {"celsius": 400, "log10_per_second": {"r²SCAN+rVV10": 10.6, "CCSD(T) on a cluster": 8.6, "HSE06-D3(BJ)": 9.3, "rev-vdW-DF2": 10.8, "RPBE": null, "ωB97M-V": 8.4}, "spread_in_decades": 2.4}, {"celsius": 500, "log10_per_second": {"r²SCAN+rVV10": 10.9, "CCSD(T) on a cluster": 9.2, "HSE06-D3(BJ)": 9.8, "rev-vdW-DF2": 11.1, "RPBE": null, "ωB97M-V": 9.0}, "spread_in_decades": 2.1}]}]}, "notes": ["HSE06-D3(BJ)'s values are less sure, since the program warned of the saddle (dispersion reference change)."], "states": {"about": "All of these are r²SCAN+rVV10's, unless a key names another method. An atom's number is its place in the cell, and a bonded neighbour is any atom within about 1.3 times the sum of the covalent radii, which at a saddle can be a mere contact. Energies count from the surface before the step, with any arriving gas far away. An imaginary wavenumber is from DFT's curvature along a direction that the optimiser's model gave, so its size is a lower limit. Stiff vibrations are the harmonic ones above 1300 cm⁻¹, of the atoms around the reacting bonds alone. Bader's charges are left out where their basins were doubtful, and on a slab with covalent bonds between like atoms, where their signs can mislead. Löwdin's are on another scale, and are too positive by the electrons that their orbitals miss, as their mean shows. A slab's gap and edges are those of the whole thin slab at its k-points, surface states and underside included, so they aren't the material's own. Those points omit Γ, so they can overstate even the slab's gap, and serve only to compare states. Where a molecule has no bound empty level, its LUMO is a state of its box. The dipole is the whole cell's, and is positive where its positive end is on top.", "in_order": [{"state": "the surface before the step", "is": "a minimum", "energy_eV": 0.0, "lengths_Å": {"Cl161–H162": 2.88, "Si160–Cl161": 2.06, "Si160–H162": 1.48}, "stiff_vibrations_per_cm": [2199, 2213], "bonded_neighbours_Å": {"Si160": "H162 1.48, H163 1.48, Cl161 2.06, Ge11 2.38", "Cl161": "Si160 2.06", "H162": "Si160 1.48"}, "loewdin_charges_e": {"Si160": 0.66, "Cl161": -0.25, "H162": -0.07, "mean of all atoms": 0.03}, "gap_eV": {"r²SCAN+rVV10": 1.77, "HSE06-D3(BJ)": 2.16}, "band_edges_from_the_vacuum_eV": {"r²SCAN+rVV10": {"highest_filled": -5.23, "lowest_empty": -3.46}, "HSE06-D3(BJ)": {"highest_filled": -5.41, "lowest_empty": -3.25}}, "dipole_e_Å": 0.03}, {"state": "the path's start", "is": "a minimum", "energy_eV": -0.04, "lengths_Å": {"Cl161–H162": 2.89, "Si160–Cl161": 2.07, "Si160–H162": 1.48}, "stiff_vibrations_per_cm": [2204, 2219], "bonded_neighbours_Å": {"Si160": "H163 1.48, H162 1.48, Cl161 2.07, Ge11 2.37", "Cl161": "Si160 2.07", "H162": "Si160 1.48"}, "loewdin_charges_e": {"Si160": 0.66, "Cl161": -0.25, "H162": -0.07, "mean of all atoms": 0.03}, "gap_eV": {"r²SCAN+rVV10": 1.78, "HSE06-D3(BJ)": 2.17}, "dipole_e_Å": 0.08}, {"state": "the saddle", "is": "a saddle", "energy_eV": 2.84, "lengths_Å": {"Cl161–H162": 1.58, "Si160–Cl161": 2.76, "Si160–H162": 1.65}, "angles_deg": {"Si160–Cl161–H162": 32, "Si160–H162–Cl161": 118}, "imaginary_wavenumber_per_cm": 611, "stiff_vibrations_per_cm": [1403, 2168], "bonded_neighbours_Å": {"Si160": "H163 1.49, H162 1.65, Ge11 2.30, Ge23 2.91", "Cl161": "H162 1.58", "H162": "Cl161 1.58, Si160 1.65"}, "loewdin_charges_e": {"Si160": 0.29, "Cl161": -0.32, "H162": 0.12, "mean of all atoms": 0.03}, "gap_eV": {"r²SCAN+rVV10": 1.69, "HSE06-D3(BJ)": 2.08}, "dipole_e_Å": -0.25, "other_bonds_since_the_reactants": "Ge23–Si160 formed"}, {"state": "the path's end", "is": "a minimum", "energy_eV": 2.5, "lengths_Å": {"Cl161–H162": 1.32, "Si160–Cl161": 3.61, "Si160–H162": 2.31}, "stiff_vibrations_per_cm": [2067, 2325], "bonded_neighbours_Å": {"Si160": "H163 1.51, Ge11 2.31, Ge23 2.59", "Cl161": "H162 1.32", "H162": "Cl161 1.32"}, "loewdin_charges_e": {"Si160": 0.04, "Cl161": -0.22, "H162": 0.21, "mean of all atoms": 0.03}, "gap_eV": {"r²SCAN+rVV10": 1.55, "HSE06-D3(BJ)": 1.94}, "dipole_e_Å": 0.0, "other_bonds_since_the_reactants": "Ge23–Si160 formed"}, {"state": "the surface after the step", "is": "a minimum", "stiff_vibrations_per_cm": [2028], "bonded_neighbours_Å": {"Si160": "H163 1.52, Ge11 2.32, Ge23 2.61"}, "loewdin_charges_e": {"Si160": 0.06, "mean of all atoms": 0.03}, "gap_eV": {"r²SCAN+rVV10": 1.65, "HSE06-D3(BJ)": 2.04}, "band_edges_from_the_vacuum_eV": {"r²SCAN+rVV10": {"highest_filled": -5.14, "lowest_empty": -3.5}, "HSE06-D3(BJ)": {"highest_filled": -5.32, "lowest_empty": -3.28}}, "dipole_e_Å": 0.12, "other_bonds_since_the_reactants": "Ge23–Si160 formed"}, {"state": "the leaving gas", "is": "a molecule of HCl", "lengths_Å": {"Cl161–H162": 1.28}, "stiff_vibrations_per_cm": [2971], "bonded_neighbours_Å": {"Cl161": "H162 1.28", "H162": "Cl161 1.28"}, "loewdin_charges_e": {"Cl161": -0.19, "H162": 0.28, "mean of all atoms": 0.05}, "homo_lumo_gap_eV": {"r²SCAN+rVV10": 7.77, "HSE06-D3(BJ)": 8.29}}]}, "structures": {"about": "Positions in Å of the reacting groups and the atoms that hold them, with the vacuum along +z. The slab is periodic in its plane, so two bonded atoms may be printed a cell apart. The minima and saddles are r²SCAN+rVV10's.", "the path's start": "Ge11 8.75 8.00 15.33; Ge23 8.12 6.00 14.06; Si160 8.02 7.99 17.58; Cl161 9.00 9.52 18.59; H162 6.57 8.24 17.70; H163 8.37 6.72 18.26", "the saddle": "Ge11 8.83 8.12 15.37; Ge23 8.09 6.01 14.11; Si160 7.25 7.09 16.69; Cl161 6.23 8.84 18.56; H162 5.97 7.91 17.32; H163 7.96 6.20 17.65", "the path's end": "Ge11 8.89 8.17 15.45; Ge23 8.02 5.96 14.19; Si160 7.33 6.84 16.52; Cl161 5.91 10.04 17.39; H162 6.27 8.81 17.06; H163 8.36 6.06 17.30"}, "run_times": ["relaxations with the learned potential PET-MAD and D3(BJ) (163 atoms): 52 s on 8 vCPUs (AMD EPYC).", "search for the step's paths with the learned potential PET-MAD and D3(BJ) (163 atoms): 944 s on 16 vCPUs (AMD EPYC).", "r²SCAN+rVV10 relaxation in our DFT code, with the learned potential PET-MAD choosing the steps, 2 runs (161 to 163 atoms): 138 to 152 s each on 16 vCPUs (AMD EPYC).", "r²SCAN+rVV10 single point in our DFT code, with a search for lower electronic states, 6 runs (161 to 163 atoms): 243 to 771 s each on 16 vCPUs (AMD EPYC, Intel Xeon).", "r²SCAN+rVV10 search for saddles and their ends in our DFT code, with the learned potential PET-MAD choosing the steps (163 atoms): 2,626 s on 16 vCPUs (AMD EPYC).", "r²SCAN+rVV10 relaxation of a molecule in our DFT code, with the learned potential PET-MAD choosing the steps (2 atoms): 24 s on 8 vCPUs (AMD EPYC).", "r²SCAN+rVV10 single point of a molecule in our DFT code, with a search for lower electronic states, 2 runs (2 atoms): 16 to 21 s each on 8 vCPUs (AMD EPYC).", "rev-vdW-DF2 single point of a molecule in our DFT code, with a search for lower electronic states (2 atoms): 12 s on 8 vCPUs (AMD EPYC).", "RPBE single point of a molecule in our DFT code, with a search for lower electronic states (2 atoms): 6 s on 8 vCPUs (AMD EPYC).", "HSE06-D3(BJ) single point of a molecule in our DFT code, with a search for lower electronic states (2 atoms): 14 s on 8 vCPUs (AMD EPYC).", "ωB97M-V single point of a molecule in our DFT code, with a search for lower electronic states (2 atoms): 48 s on 8 vCPUs (AMD EPYC).", "rev-vdW-DF2 single point in our DFT code, with a search for lower electronic states (163 atoms): 141 s on 16 vCPUs (AMD EPYC).", "RPBE single point in our DFT code, with a search for lower electronic states (163 atoms): 124 s on 16 vCPUs (AMD EPYC).", "HSE06-D3(BJ) single point in our DFT code, with a search for lower electronic states (163 atoms): 39 s on one H200.", "ωB97M-V single point in our DFT code, with a search for lower electronic states (163 atoms): 106 s on one H200.", "r²SCAN+rVV10 single point in our DFT code, with a search for lower electronic states (163 atoms): 620 s on 60 vCPUs (Intel Xeon).", "rev-vdW-DF2 single points on 4 structures in our DFT code, with a search for lower electronic states (163 atoms): 878 s on 16 vCPUs (AMD EPYC).", "RPBE single points on 4 structures in our DFT code, with a search for lower electronic states (163 atoms): 893 s on 16 vCPUs (AMD EPYC).", "HSE06-D3(BJ) single points on 4 structures in our DFT code, with a search for lower electronic states (163 atoms): 140 s on one H200.", "ωB97M-V single points on 4 structures in our DFT code, with a search for lower electronic states (163 atoms): 425 s on one H200.", "r²SCAN+rVV10 single points on 4 structures in our DFT code, with a search for lower electronic states (163 atoms): 3,718 s on 60 vCPUs (AMD EPYC).", "r²SCAN+rVV10 force constants by finite differences in our DFT code, 5 runs (161 to 163 atoms): 590 to 1,140 s each on 16 vCPUs (AMD EPYC).", "r²SCAN+rVV10 force constants by finite differences in our DFT code (2 atoms): 37 s on 8 vCPUs (AMD EPYC).", "single points of a molecule or a capped cluster in HSE06-D3(BJ), ωB97M-V, r²SCAN+rVV10, in a triple-zeta basis, in our DFT code, 6 runs (2 to 20 atoms): 4 to 56 s each on 8 vCPUs (AMD EPYC, Intel Xeon).", "CCSD(T) of a molecule or a capped cluster in a triple-zeta basis, with MP2 in a quadruple-zeta one, in our DFT code, 5 runs (18 to 20 atoms): 58 to 149 s each on 32 vCPUs (AMD EPYC, Intel Xeon).", "CCSD(T) of a molecule or a capped cluster in a triple-zeta basis, with MP2 in a quadruple-zeta one, in our DFT code (2 atoms): 5 s on 8 vCPUs (AMD EPYC)."]}